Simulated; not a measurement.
{"formula": "Li(O2)4", "space_group": "R-3m", "property": "a calculation that gave no result", "of": {"calculation": "the phonons' Boltzmann equation", "settings": {"functional": "r2SCAN", "temperature": 300, "grain": 100}}, "method": {"name": "the phonons' Boltzmann equation, for the crystal as relaxed in r²SCAN", "program": "dft"}, "notes": ["The remaining notes are on the crystal's structure and ground state.", "r²SCAN can give a metal moments that are too large, or that the real one lacks, and can choose the wrong order."], "caution": "Some of these results are doubtful; see the notes after them.", "structure": {"cell": {"a": 5.764, "c": 11.387}, "sites": [["Li", "3a", 0, 0, 0], ["O", "6c", 0, 0, 0.4472], ["O", "18h", 0.1661, 0.8339, 0.7789]], "relaxed_in": "r²SCAN", "starting_structure": "a calculated one from the Alexandria database"}, "ground_state": {"method": "r²SCAN", "program": "dft", "energy_above_hull_meV_per_atom": 56, "magnetic_order": "ferrimagnetic", "kind_of_order_is_decided_in_this_method": false}, "notes_on_the_results": {"notes": ["The conductivity isn't settled, since the fitted force constants miss the harmonic forces by 20.3%, where the limit is 5%. That is a failure of the fit, which in a magnet or a metal can come of the electrons changing their state as the atoms move.", "The remaining notes are on the crystal's structure and ground state.", "The crystal's relaxation began in space group P1 with 9 atoms in the primitive cell, and ended within 0.03 Å of the higher symmetry of space group R-3m.", "The magnetic order is undecided, since the lowest states are too close to rank with confidence.", "The crystal's O₂ or O₃ groups have unpaired electrons, which r²SCAN spreads into a band. The superoxides of K, Rb and Cs are really insulators (Kováčik et al., 2012, arXiv:1206.1423), and this crystal may well be one too."]}, "run_times": {"this_calculation": ["Drawing of randomly displaced supercells: 1 s on 4 vCPUs (AMD EPYC).", "r²SCAN single point, 104 runs (spin-polarised): from 9 s (27 atoms, 60 k-points) to 63 s (45 atoms, 50 k-points) on 16 vCPUs (AMD EPYC), summing to 46 min.", "phono3py, harmonic phonons, after a fit of force constants to given forces (9 atoms, 1,215 q-points): 24 s on 16 vCPUs (AMD EPYC).", "Together these used 12 vCPU-hours."]}}